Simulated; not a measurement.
{"formula": "GeO2", "space_group": "C222_1", "property": "band gap under pressure", "method": {"name": "r²SCAN, from cells of slightly less and more volume with the shape and atoms relaxed, at 0 K", "program": "dft", "known_error": "In our tests of r²SCAN on nine mostly stiff crystals without moments, the gap's dE/d ln V was on average 1.0 eV from the measured one and its dE/dP 7 meV per GPa, though a soft crystal's error per GPa can be many times that."}, "notes": ["The remaining notes are on the crystal's structure and ground state.", "The gap in r²SCAN is typically 20 to 30% too narrow, by our tests."], "caution": "Some of these results are doubtful; see the notes after them.", "values": {"gap_slope_with_pressure_meV_per_GPa": 53.4, "gap_slope_with_log_volume_eV": -1.2, "least_direct_gap_slope_with_log_volume_eV": -0.79, "hydrostatic_bulk_modulus_GPa": 22.5}, "measured": ["Measured on GeO2 (rutile type, P42/mnm): bulk modulus 265 GPa (K' fixed at 4, high-pressure X-ray diffraction).", "Measured on GeO2 (P42/mnm): bulk modulus 259 GPa (single crystal, ultrasonics).", "Measured on GeO2 (amorphous): bulk modulus 23.9 GPa."], "structure": {"cell": {"a": 5.017, "b": 9.028, "c": 8.578}, "sites": [["Ge", "8c", 0.1165, 0.1622, 0.4367], ["O", "4a", 0.7284, 0, 0], ["O", "4b", 0, 0.1375, 0.25], ["O", "8c", 0.1443, 0.1981, 0.9338]], "relaxed_in": "r²SCAN", "starting_structure": "a calculated one from the Alexandria database"}, "ground_state": {"method": "r²SCAN", "program": "dft", "energy_above_hull_meV_per_atom": 100, "band_gap_eV": 4.26, "magnetic_order": "none"}, "notes_on_the_results": {"notes": ["With 2% less and more volume (steps of 0.02 in ln V), and the shape and atoms relaxed, the pressure changes by +0.47 and −0.43 GPa, which is a bulk modulus of 22.5 GPa. Each 1% of volume changes a by 0.47%, b by 0.10% and c by 0.43%.", "The r²SCAN gap changes by +21 meV when squeezed and by −27 meV when stretched, so dE/d ln V is −1.20 eV and dE/dP is 53.4 meV per GPa.", "The least direct gap changes by +13 meV when squeezed and by −19 meV when stretched, so its dE/d ln V is −0.79 eV and its dE/dP is 35.1 meV per GPa.", "A small strain leads to a lower energy, so the structure may be unstable, and these results are for it with its symmetry kept.", "A slope of under 1 eV in the volume is within the method's error, so even its sign is unsure.", "The remaining notes are on the crystal's structure and ground state.", "The crystal lies 100 meV per atom above another structure of this formula, one from the Materials Project in space group P4_2/mnm."]}, "run_times": {"this_property": ["r²SCAN relaxation in a fixed cell, 8 runs (12 atoms, 240 k-points): from 9 s (2 steps) to 28 s (4 steps) on 16 vCPUs (Intel Xeon), summing to 2.4 min.", "r²SCAN single point with band energies, 3 runs (12 atoms, 48 k-points, bands at 42 k-points): 19 to 35 s each on 4 vCPUs (Intel Xeon), summing to 74 s.", "Together these used 43 vCPU-minutes."]}}